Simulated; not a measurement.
{"material": "amorphous In₄₃Ga₄₀Zn₁₇ oxide", "nominal_atomic_percent": {"Ga": 16.56, "In": 17.81, "O": 58.59, "Zn": 7.04}, "how_its_cells_were_made": "The learned potential PET-MAD-S 1.6 cooled 6 melts of about 99 atoms (starting temperature 3000 to 3500 K) at 67 to 76 K/ps, with its pressure corrected to DFT's, to 45% of their starting temperature, and then to 300 K in a few ps. VASP, in r²SCAN+rVV10 without spin, then relaxed each glass's atoms and volume at 0 K. Springs kept the hot anions from pairing. So fast a quench leaves more disorder than a real glass has, and the composition may really crystallise or unmix.", "cell": "Number 3 of 6. One cell's values scatter about the glass's.", "atoms_in_the_cell": {"Ga": 16, "In": 18, "O": 58, "Zn": 7}, "structure": {"method": "A learned potential's quench, last relaxed in r²SCAN+rVV10 by our DFT code.", "cubic_cell_side_angstrom": 10.771, "positions_angstrom": {"Ga": [[9.46, 4.84, 5.49], [3.46, 2.27, 10.15], [7.57, 9.47, 1.74], [10.64, 9.85, 7.0], [10.14, 9.03, 10.17], [4.05, 8.43, 10.68], [0.2, 5.82, 0.1], [3.86, 4.14, 3.19], [5.64, 10.62, 9.93], [5.7, 1.07, 6.98], [3.5, 5.4, 0.34], [2.59, 1.27, 7.01], [4.24, 0.33, 4.38], [1.45, 3.21, 1.53], [3.71, 9.08, 6.63], [6.8, 3.47, 4.63]], "In": [[6.09, 1.73, 1.66], [0.98, 3.84, 8.02], [3.01, 10.61, 1.48], [8.96, 3.79, 10.11], [1.61, 9.67, 4.57], [10.5, 0.54, 1.8], [8.91, 3.61, 2.39], [3.84, 4.19, 6.25], [10.76, 8.09, 2.45], [5.7, 3.78, 9.0], [3.82, 7.35, 3.42], [7.37, 6.68, 3.19], [6.53, 6.57, 6.69], [8.29, 0.62, 4.7], [8.83, 2.11, 7.5], [7.11, 7.22, 10.14], [1.6, 6.59, 5.68], [0.75, 2.6, 4.68]], "O": [[9.33, 7.09, 3.58], [10.2, 1.18, 3.89], [3.71, 10.27, 10.32], [5.8, 7.23, 4.42], [2.08, 2.97, 6.27], [10.19, 4.18, 3.93], [10.26, 2.5, 9.05], [0.2, 7.62, 0.41], [7.08, 7.72, 1.44], [3.73, 8.59, 1.71], [4.71, 2.55, 7.39], [8.97, 0.1, 6.88], [2.15, 3.32, 3.21], [1.27, 10.07, 2.52], [3.25, 6.9, 10.06], [10.2, 3.42, 6.48], [4.95, 3.46, 4.59], [3.86, 9.22, 4.65], [0.92, 0.49, 7.35], [3.24, 5.6, 4.69], [2.52, 0.79, 4.97], [7.48, 2.15, 3.38], [5.17, 5.22, 7.51], [0.27, 10.57, 10.6], [1.95, 8.55, 6.46], [9.42, 9.55, 1.62], [10.29, 6.37, 6.16], [5.22, 1.77, 10.19], [4.75, 7.76, 7.19], [2.32, 1.77, 0.74], [7.88, 6.47, 8.34], [7.53, 9.77, 3.59], [1.57, 7.6, 3.75], [5.64, 8.67, 9.82], [6.57, 0.19, 8.33], [10.61, 5.3, 9.13], [5.81, 0.19, 5.33], [4.73, 3.31, 1.74], [7.11, 4.69, 2.97], [1.66, 4.86, 0.72], [8.34, 8.96, 9.81], [10.42, 9.41, 5.21], [10.5, 8.58, 8.33], [5.98, 5.47, 10.42], [4.52, 0.64, 2.65], [6.69, 10.73, 0.76], [7.61, 8.4, 6.29], [7.63, 5.01, 5.51], [4.05, 5.71, 2.08], [3.73, 4.09, 9.85], [7.6, 3.03, 0.78], [9.41, 5.17, 0.85], [7.66, 3.4, 8.59], [3.93, 0.02, 7.25], [2.26, 2.14, 8.76], [10.5, 2.57, 1.37], [2.28, 5.44, 7.35], [7.32, 2.15, 6.0]], "Zn": [[9.21, 7.94, 5.29], [3.76, 6.45, 8.25], [9.76, 6.77, 8.07], [7.84, 9.5, 7.97], [6.27, 9.07, 4.91], [0.75, 1.0, 9.29], [6.19, 4.54, 1.26]]}}, "density": {"method": "The volume that VASP's r²SCAN+rVV10 gave after the learned potential's quench.", "known_error": "It was 4% from the measured density (root mean square) in 45 oxide glasses and dense films.", "g_per_cm3": 6.07}, "thermal_conductivity": {"method": "Calculated by the harmonic theory of Allen and Feldman, in r²SCAN+rVV10 without spin, by our plane-wave PAW DFT code. That relaxed the cell's atoms again at its volume, to 0.003 eV/Å, and found its force constants by perturbation theory, at 500 eV and Γ. They were interpolated to 4×4×4 wavevectors, with the long-ranged forces of the Born charges. A mode's diffusivity sums its couplings to the others by the heat flux, and we gave that sum's delta function a Gaussian's standard deviation of 1 meV, which is four spacings of the lower half of the modes. The modes have Bose–Einstein statistics, and the structure is frozen at every temperature. Anharmonicity, the long free paths of sound waves, any electrons' heat and a film's interfaces are left out.", "known_error": "It usually reads low, and it failed its check on films. For about 55 bulk oxide glasses at room temperature, it gave a median 0.8 of the measured value, and 0.65 to 1.1 for eight in ten. About a quarter of those were measured as diffusivities, which we multiplied by our own heat capacities. For 19 oxide and nitride films the median was 0.8 too, but that range was 0.5 to 1.6, and it predicted the changes between one laboratory's films no better than assuming none. In–Zn and In–Ga–Zn oxides read 0.45 to 0.75, and no oxide of Hf or Zr could be checked. Other temperatures are nearly unchecked, and the cold values can be much lower still, as Si₃N₄'s was at 100 K.", "at_300_k_w_per_m_k": 0.752, "along_x_y_and_z_at_300_k_w_per_m_k": [0.73, 0.777, 0.75], "by_temperature_w_per_m_k": {"100 K": 0.433, "150 K": 0.563, "200 K": 0.651, "250 K": 0.711, "300 K": 0.752, "400 K": 0.803, "500 K": 0.83, "600 K": 0.846}}, "dielectric_response": {"method": "Perturbation theory in r²SCAN+rVV10 by our DFT code, on a shifted 2×2×2 mesh, with the ions' part from the harmonic modes at Γ. One soft mode can dominate that part in a cell.", "known_error": "These weren't themselves checked against measurements. In 356 oxide cells both constants were a median 2% above those of a method in VASP, whose static constant erred by about 25% against measured oxides. That one was 1.6 to 1.8 times too high for five of nine films with much La or Zr, and only 0.4 to 0.6 of the four highest measured constants, those of Nb₂O₅, SrTa₂O₆, LaLuO₃ and a bismuth borate.", "electronic_dielectric_constant": 4.08, "static_dielectric_constant": 14.7, "mean_born_charges_e": {"Ga": 2.93, "In": 3.23, "O": -2.06, "Zn": 2.1}}, "run_times": ["r²SCAN+rVV10 relaxation, perturbation theory with a field and Allen–Feldman sums in our DFT code (99 atoms): 623 s on 16 vCPUs (AMD EPYC)."]}